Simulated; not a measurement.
{"formula": "RuSe2", "space_group": "C2/m", "property": "electric field gradients and quadrupole couplings", "method": {"name": "r²SCAN+rVV10", "program": "dft", "known_error": "In our tests on 74 crystals, 83 quadrupole couplings of various elements lay typically 10% from the measured ones, and within 25% four times in five, though small ones can be far off."}, "notes": ["The gradients are for atoms at rest. Vzz is the tensor's principal value of largest size. A coupling is the size of eQVzz/h, for the isotope's tabulated quadrupole moment Q (Stone, IAEA, INDC(NDS)-0833, 2021). A site's number counts its element's sites in the structure's order."], "caution": "The crystal's structure or ground state is in some doubt; see the notes after the results.", "structure": {"cell": {"a": 12.323, "b": 3.567, "c": 5.738, "beta": 101.46}, "sites": [["Ru", "4i", 0.2487, 0, 0.3018], ["Se", "4i", 0.147, 0, 0.8657], ["Se", "4i", 0.3864, 0, 0.6536]], "relaxed_in": "r²SCAN+rVV10", "starting_structure": "a calculated one from the Alexandria database"}, "values": {"sites": {"Ru": {"Vzz_1e21_V_per_m2": 9.04, "asymmetry": 0.11, "Vzz_axis": "towards a neighbouring Se", "isotope": "101Ru", "quadrupole_coupling_size_MHz": 101, "highest_NQR_line_MHz": 30.1}, "Se1": {"Vzz_1e21_V_per_m2": -12.4, "asymmetry": 0.05}, "Se2": {"Vzz_1e21_V_per_m2": -17.4, "asymmetry": 0.44}}}, "ground_state": {"method": "r²SCAN+rVV10", "program": "dft", "energy_above_hull_meV_per_atom": 139, "magnetic_order": "none"}, "notes_on_the_results": {"notes": ["By Löwdin's projections, Ru's d orbitals hold 7.19 electrons, and dxy + dx²−y² − (dxz + dyz)/2 − dz² is +0.31, with z along the axis of Vzz. These counts move charge from anions to cations, so they compare only between sites with like neighbours, and to about 0.03 electron. A positive imbalance makes Vzz more positive, but uneven p orbitals, which aren't counted, often outweigh it.", "The remaining notes are on the crystal's structure and ground state.", "The crystal lies 139 meV per atom above another structure of this formula, a measured one (COD 9014395) in space group Pa-3.", "In r²SCAN+rVV10, a gap as narrow as this crystal's is often half the real one, or less."]}, "run_times": {"this_property": ["r²SCAN+rVV10 single point with electric field gradients (6 atoms, 360 k-points): 18 s on 4 vCPUs (Intel Xeon).", "r²SCAN+rVV10 single point (6 atoms, 360 k-points): 28 s on 4 vCPUs (Intel Xeon).", "Together these used 3.1 vCPU-minutes."]}}